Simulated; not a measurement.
{"formula": "RbCl5", "space_group": "Cm", "property": "orbital make-up of the electronic states", "method": {"name": "r²SCAN+rVV10, with Löwdin's projections of the states", "program": "our DFT code", "known_error": "In our tests on 61 crystals, our DFT code and VASP agreed within 0.05 eV on a centre and 1 point on a share nine times in ten, but another choice of orbitals often changes a share by 10 to 60% of itself, and typically moves a centre by 0.1 eV, or by 0.3 for an early metal's d and 0.7 for a metal's p."}, "notes": ["Our DFT code projects the states on free atoms' orbitals, made orthogonal by Löwdin's method, and our own script averages over energy, so counts and shares are approximate.", "A shell's centre is the mean energy of the middle 80% of its filled states, over all its element's atoms, and its marks are the means around their 10% and 90% points. Its count includes its share of the bonds, so a formally empty shell has one too.", "Energies are from the valence-band top, and states are counted down to −17 eV. A shell may have gaps between its marks, so its centre is a mean and needn't be a level. Weight in a distant band can pull a mark far out, and the centre too.", "The shares of the highest filled and the lowest empty state are means over any states that are degenerate with them. Those within 0.3 eV can differ, since a flatter band nearby can outweigh that state.", "The rest of the states lies in shells that aren't named, such as most elements' outer s, or in no orbital, as between the atoms. Most metals' empty p shells aren't projected on, so their neighbours' counts and shares take in part of that weight.", "These states are calculated without spin–orbit coupling, which would split Rb 4p.", "The remaining notes are on the crystal's structure and ground state.", "DFT overbinds the Cl₃⁻ ion. In our test of the free ion, Cl⁻ and Cl₂ bind by 1.07 eV in CCSD(T), but by 1.50 in r²SCAN and 1.29 in HSE06. So a crystal that holds it can seem more stable than it is, by about that difference for each ion. In our tests on three salts of Br₃⁻ and I₃⁻, which are measured from the solid halogens, r²SCAN and HSE06 differed by under 0.1 eV, against 0.6 to 0.7 for those of F₃⁻.", "The gap of a halide in r²SCAN+rVV10 is typically 25 to 35% too narrow, by our tests."], "caution": "The crystal's structure or ground state is in some doubt; see the notes after the results.", "values": {"filled_shells": {"Rb 4p": {"electrons_per_atom": 6.0, "centre_eV": -9.06, "lower_mark_eV": -9.1, "upper_mark_eV": -9.0}, "Cl 3p": {"electrons_per_atom": 5.1, "centre_eV": -2.16, "lower_mark_eV": -5.1, "upper_mark_eV": -0.5}}, "shares_within_0.3_eV_of_the_valence_band_top_percent": {"Cl 3p": 100}, "shares_within_0.3_eV_of_the_conduction_band_bottom_percent": {"Cl 3p": 94, "the rest": 6}, "shares_of_the_highest_filled_state_percent": {"Cl 3p": 100}, "shares_of_the_lowest_empty_state_percent": {"Cl 3p": 92, "the rest": 8}}, "structure": {"cell": {"a": 7.842, "b": 6.226, "c": 8.562, "beta": 119.71}, "sites": [["Rb", "2a", 0, 0, 0], ["Cl", "2a", 0.0435, 0, 0.6281], ["Cl", "2a", 0.2923, 0, 0.439], ["Cl", "2a", 0.3382, 0, 0.8601], ["Cl", "2a", 0.4747, 0, 0.333], ["Cl", "2a", 0.6712, 0, 0.1245]], "relaxed_in": "r²SCAN+rVV10", "starting_structure": "a calculated one from the Alexandria database"}, "ground_state": {"method": "r²SCAN+rVV10", "program": "our DFT code", "energy_above_hull_meV_per_atom": 35, "magnetic_order": "none"}, "notes_on_the_results": {"notes": ["The highest energy at which Rb 4p holds most of the states is −8.99 eV, and the next band begins 3.60 eV above that.", "The remaining notes are on the crystal's structure and ground state.", "The crystal's relaxation moved far from the starting structure."]}, "run_times": {"this_property": ["Our DFT code, r²SCAN+rVV10 single point with density of states (6 atoms, 6×6×6 k-mesh, 12×12×12 k-mesh for the density of states): 38 s on 16 vCPUs (Intel Xeon)."]}}